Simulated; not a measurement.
{"material": "amorphous SiO₂/largely crystalline HfO₂ with an oxide layer of 50% Sr and 50% Ta", "family": "dipole layers between amorphous silica and largely crystalline hafnia", "design": {"dopant": "Ta", "codopant": "Sr", "share": 50}, "added_cations_1e14_per_cm2": {"Sr": 3.63, "Ta": 3.63}, "method": "Learned potentials made this structure. NEP89 quenched the two films, and PET-MAD relaxed them, and then, with every mass set to 25 u, melted the middle of the stack at 5000 K, held it at 3200 K for 4.5 ps, cooled it to 1400 K in 9 ps and then to 100 K, and relaxed it. r²SCAN at 500 eV (PAW, Γ point, dipole correction) then relaxed it for up to 12 steps, towards 0.12 eV/Å. Atoms tagged 0 stayed where the potentials put them, and those tagged 2 moved as one body. The undoped stacks' and crystalline oxides' values were calculated beforehand in the DFT code, with the same PAW files. A threshold shift is the vacuum step of a blank, which is the same stack with a layer of HfO₂, less this stack's.", "check_against_measurements": "This method missed its check: for six elements, differences between mean shifts were 0.32 V off, where 0.25 was allowed and predicting no change gives 0.44. That supports a large change's direction, and not its size. The other quantities are unchecked. Measured with Sr alone, in other stacks: the most negative of five caps of unknown dose (Kirsch et al., Applied Physics Letters, 2008), whose shifts were 0.25 to 0.6 V in size (Sivasubramani et al., VLSI Symposium 2007).", "limits": "There is no silicon channel, gate metal or fixed charge, and the layer was put at the interface by hand. The potentials have no explicit long-range electrostatics. PET-MAD's energies favour large dipoles more than r²SCAN's do, so it probably exaggerates differences between layers. The slab's free faces can set its gap. The melt's height is fixed by an assumed volume for each oxide, which the added thickness mostly repeats.", "note": "This is one small glass. Its step scatters from glass to glass by 0.6 to 1.2 V, depending on the layer, so only the mean of many is a prediction. A state's shares are as the DFT code divides it among the atoms, and another division would give other shares.", "zero_of_the_shifts": "The blank only adds HfO₂ to HfO₂, which should shift nothing, yet its vacuum step lies 0.26 ± 0.05 V from that of the stack with no layer, for an unknown cause. So the zero of these shifts is unsure by about that much, and those from the blank were mostly more negative than the measured ones.", "threshold_shift_of_all_cells_V": {"mean": -0.627, "standard_error": 0.074, "cells": 128, "mean_from_the_stack_with_no_layer": -0.362}, "r2SCAN": {"vacuum_step_hafnia_less_silica_eV": -1.912, "slab_gap_eV": 3.661, "highest_filled_state_shares": {"O": 0.95, "Si": 0.04, "Hf": 0.0, "Ta": 0.0, "Sr": 0.01}, "lowest_empty_state_shares": {"O": 0.39, "Si": 0.0, "Hf": 0.61, "Ta": 0.0, "Sr": 0.0}, "threshold_shift_V": -0.016, "largest_force_left_eV_per_angstrom": 0.089, "dopants": {"Sr": {"effective_coordination_number": 5.19, "oxygen_bond_angstrom": 2.549, "share_of_its_oxygens_on_Si": 0.32, "share_of_its_oxygens_on_Hf": 0.37}, "Ta": {"effective_coordination_number": 4.24, "oxygen_bond_angstrom": 1.896, "share_of_its_oxygens_on_Si": 0.05, "share_of_its_oxygens_on_Hf": 0.63}}, "Si_O_Si_bridges": 46, "oxygens_on_one_Si": 4, "O_O_bonds": 0}, "structure_from_the_learned_potentials": {"cell_angstrom": [10.5, 10.5, 29.0], "elements": "O O O O Si O O Si Si Si O O Si O O O O Si Si O O O O O Si Si O Si O O O O O Si Si Si O Si Si Si Si O O O O O O Si O O O O O O O O O O Si Si Si O O Si O O Si O O O Si O O O O O Hf O O Hf O O O O Hf O O O O O O O Hf O Hf O Hf O O Hf O O Hf Hf Hf Hf O Hf Hf O O Hf O O Hf O O O O O O Hf Hf O Hf O O O O O Hf Hf Hf O O Hf O Hf O O Hf O O O O Ta O O Ta Sr Sr O O O Ta Ta O O O Sr O O O O O Sr", "tags": "1011010000011000100100010110010101111111100011011001010111101110100100012111122221221221111122111222111211122112121221212111211212122222122112221111111111111111111111", "positions_angstrom": [[2.486, 6.847, 9.918], [8.428, 9.501, 7.182], [1.14, 2.418, 9.466], [2.132, 7.152, 14.383], [6.46, 1.243, 5.705], [7.278, 6.805, 11.517], [7.334, 5.438, 5.422], [0.918, 10.482, 6.219], [5.293, 10.36, 7.95], [8.407, 6.592, 5.88], [3.147, 2.494, 5.788], [0.154, 5.393, 10.117], [6.584, 8.039, 10.778], [2.041, 4.934, 5.758], [6.105, 4.55, 7.672], [6.341, 0.931, 7.298], [5.169, 10.473, 9.544], [0.314, 2.493, 8.032], [7.405, 8.448, 7.877], [2.006, 9.837, 9.844], [0.814, 1.424, 6.942], [8.409, 8.034, 5.05], [5.873, 8.886, 7.488], [4.576, 5.287, 9.847], [0.693, 5.272, 6.626], [6.236, 0.299, 10.725], [6.013, 1.556, 11.721], [3.574, 0.929, 5.833], [9.287, 2.164, 8.425], [5.24, 2.92, 9.718], [3.861, 0.274, 7.309], [3.758, 10.367, 11.908], [2.281, 0.068, 5.321], [0.677, 9.412, 9.028], [2.074, 7.228, 12.783], [0.063, 5.033, 11.701], [9.074, 9.674, 18.32], [0.987, 6.572, 9.384], [9.018, 1.152, 9.665], [7.471, 5.386, 12.311], [2.302, 10.075, 11.442], [7.872, 6.982, 7.372], [10.147, 10.115, 5.271], [5.003, 0.852, 5.035], [6.58, 9.458, 11.583], [0.175, 7.949, 9.494], [0.218, 3.897, 7.291], [5.568, 3.113, 11.345], [1.325, 0.922, 11.812], [9.927, 5.966, 5.855], [1.153, 6.205, 7.854], [5.036, 7.711, 10.413], [7.592, 0.254, 5.045], [1.727, 8.707, 12.208], [3.555, 4.084, 7.799], [7.515, 0.733, 9.828], [3.504, 6.552, 12.199], [4.443, 3.455, 12.408], [0.659, 2.196, 11.034], [6.264, 4.364, 6.04], [3.923, 6.564, 10.58], [9.97, 10.379, 9.437], [0.889, 6.192, 12.43], [4.898, 4.13, 8.712], [9.551, 1.882, 11.026], [6.743, 2.852, 5.59], [3.355, 4.049, 6.173], [0.779, 3.572, 11.894], [0.94, 9.397, 7.423], [4.732, 4.597, 5.485], [8.635, 9.6, 5.572], [7.476, 8.366, 9.469], [4.669, 9.604, 22.15], [3.952, 9.481, 18.512], [6.44, 8.089, 16.452], [3.349, 2.481, 18.483], [9.512, 4.477, 18.416], [7.438, 0.858, 23.909], [2.14, 9.603, 21.943], [0.898, 2.605, 23.532], [7.438, 7.86, 23.921], [6.89, 5.596, 13.78], [7.437, 4.353, 23.915], [4.994, 4.359, 23.958], [4.71, 0.798, 18.449], [4.994, 7.853, 23.96], [4.673, 2.607, 22.144], [8.529, 6.326, 18.264], [8.619, 0.9, 20.269], [3.025, 4.343, 20.2], [8.452, 2.56, 18.365], [5.936, 2.735, 17.941], [6.143, 2.605, 23.538], [9.916, 9.604, 22.152], [4.416, 4.409, 18.424], [0.9, 0.614, 19.7], [7.074, 2.65, 19.902], [4.996, 0.857, 23.96], [7.389, 6.113, 21.96], [6.141, 9.604, 23.541], [8.503, 4.446, 20.187], [0.826, 7.917, 20.124], [9.933, 1.082, 18.446], [0.892, 6.105, 23.534], [2.004, 2.388, 19.938], [2.252, 9.449, 19.74], [0.759, 1.622, 16.935], [3.555, 7.855, 22.429], [6.137, 6.106, 23.541], [0.024, 7.33, 16.52], [1.36, 8.927, 17.925], [8.802, 7.857, 22.443], [5.9, 4.339, 20.0], [7.387, 9.606, 21.956], [7.099, 6.214, 19.725], [4.672, 6.107, 22.141], [10.25, 4.359, 23.962], [6.082, 10.398, 14.723], [2.191, 7.858, 23.907], [6.036, 0.93, 20.044], [9.918, 6.108, 22.148], [2.115, 6.263, 19.884], [7.428, 9.693, 19.721], [3.349, 0.768, 20.286], [3.558, 4.356, 22.426], [6.141, 8.01, 19.486], [3.531, 7.941, 16.384], [2.144, 2.608, 21.943], [3.348, 7.824, 20.38], [2.191, 4.352, 23.9], [4.922, 7.709, 17.76], [3.56, 0.855, 22.426], [8.806, 4.357, 22.441], [10.251, 0.856, 23.961], [9.92, 2.609, 22.148], [0.896, 9.603, 23.533], [0.348, 3.074, 19.101], [8.808, 0.856, 22.438], [2.191, 0.853, 23.897], [8.552, 7.912, 20.262], [10.089, 7.807, 18.53], [2.142, 6.112, 21.948], [10.249, 7.853, 23.965], [7.393, 2.611, 21.954], [1.467, 9.772, 15.166], [1.703, 8.213, 16.006], [3.459, 4.014, 16.524], [8.225, 1.241, 16.061], [7.195, 9.838, 15.969], [8.281, 6.654, 15.506], [10.326, 0.723, 14.537], [6.502, 10.356, 17.859], [6.816, 4.156, 11.462], [6.109, 3.16, 15.178], [2.545, 2.305, 16.356], [7.293, 2.837, 16.481], [3.447, 6.186, 18.381], [3.899, 1.037, 16.472], [0.523, 5.772, 18.742], [4.384, 1.212, 13.699], [9.081, 5.062, 12.323], [8.578, 4.256, 16.507], [8.7, 9.202, 15.122], [2.205, 2.289, 14.595], [5.882, 5.82, 17.969], [4.513, 4.967, 14.237]]}, "structure_after_r2SCAN": {"cell_angstrom": [10.5, 10.5, 29.0], "elements": "O O O O Si O O Si Si Si O O Si O O O O Si Si O O O O O Si Si O Si O O O O O Si Si Si O Si Si Si Si O O O O O O Si O O O O O O O O O O Si Si Si O O Si O O Si O O O Si O O O O O Hf O O Hf O O O O Hf O O O O O O O Hf O Hf O Hf O O Hf O O Hf Hf Hf Hf O Hf Hf O O Hf O O Hf O O O O O O Hf Hf O Hf O O O O O Hf Hf Hf O O Hf O Hf O O Hf O O O O Ta O O Ta Sr Sr O O O Ta Ta O O O Sr O O O O O Sr", "tags": "1011010000011000100100010110010101111111100011011001010111101110100100012111122221221221111122111222111211122112121221212111211212122222122112221111111111111111111111", "positions_angstrom": [[2.567, 6.928, 9.86], [8.428, 9.501, 7.182], [1.165, 2.426, 9.456], [2.429, 7.221, 14.372], [6.46, 1.243, 5.705], [7.387, 6.805, 11.444], [7.334, 5.438, 5.422], [0.918, 10.482, 6.219], [5.293, 10.36, 7.95], [8.407, 6.592, 5.88], [3.147, 2.494, 5.788], [0.316, 5.41, 10.177], [6.662, 8.049, 10.757], [2.041, 4.934, 5.758], [6.105, 4.55, 7.672], [6.341, 0.931, 7.298], [5.197, 10.488, 9.544], [0.314, 2.493, 8.032], [7.405, 8.448, 7.877], [2.052, 9.846, 9.834], [0.814, 1.424, 6.942], [8.409, 8.034, 5.05], [5.873, 8.886, 7.488], [4.598, 5.29, 9.832], [0.693, 5.272, 6.626], [6.281, 0.294, 10.712], [6.114, 1.565, 11.702], [3.574, 0.929, 5.833], [9.287, 2.164, 8.425], [5.297, 2.944, 9.728], [3.861, 0.274, 7.309], [3.815, 10.374, 11.896], [2.281, 0.068, 5.321], [0.713, 9.416, 9.03], [2.223, 7.236, 12.785], [0.208, 5.034, 11.745], [9.569, 9.926, 18.205], [1.061, 6.6, 9.378], [9.052, 1.148, 9.666], [7.605, 5.427, 12.292], [2.366, 10.065, 11.425], [7.872, 6.982, 7.372], [10.147, 10.115, 5.271], [5.003, 0.852, 5.035], [6.615, 9.455, 11.582], [0.217, 7.956, 9.514], [0.218, 3.897, 7.291], [5.672, 3.126, 11.342], [1.375, 0.912, 11.812], [9.927, 5.966, 5.855], [1.153, 6.205, 7.854], [5.128, 7.716, 10.351], [7.592, 0.254, 5.045], [1.802, 8.687, 12.188], [3.555, 4.084, 7.799], [7.561, 0.707, 9.818], [3.612, 6.566, 12.138], [4.559, 3.453, 12.417], [0.706, 2.19, 11.019], [6.264, 4.364, 6.04], [3.993, 6.599, 10.52], [10.022, 10.392, 9.447], [1.04, 6.15, 12.55], [4.898, 4.13, 8.712], [9.601, 1.886, 11.022], [6.743, 2.852, 5.59], [3.355, 4.049, 6.173], [0.858, 3.54, 11.921], [0.94, 9.397, 7.423], [4.732, 4.597, 5.485], [8.635, 9.6, 5.572], [7.543, 8.413, 9.46], [5.2, 9.867, 22.025], [4.463, 9.738, 18.384], [6.95, 8.331, 16.366], [3.848, 2.729, 18.38], [10.012, 4.732, 18.285], [7.968, 1.12, 23.785], [2.671, 9.865, 21.819], [1.428, 2.867, 23.407], [7.968, 8.123, 23.797], [7.089, 5.744, 13.765], [7.968, 4.616, 23.791], [5.525, 4.621, 23.834], [5.216, 1.058, 18.345], [5.525, 8.115, 23.836], [5.204, 2.869, 22.02], [9.016, 6.567, 18.141], [9.142, 1.162, 20.154], [3.54, 4.603, 20.079], [8.956, 2.815, 18.243], [6.437, 2.989, 17.842], [6.673, 2.868, 23.414], [10.447, 9.866, 22.028], [4.91, 4.669, 18.322], [1.421, 0.865, 19.582], [7.585, 2.912, 19.782], [5.526, 1.119, 23.836], [7.92, 6.376, 21.836], [6.672, 9.867, 23.417], [9.017, 4.7, 20.065], [1.346, 8.182, 20.002], [10.426, 1.33, 18.358], [1.423, 6.368, 23.41], [2.502, 2.641, 19.825], [2.768, 9.708, 19.615], [1.25, 1.847, 16.858], [4.085, 8.117, 22.305], [6.668, 6.368, 23.417], [0.479, 7.587, 16.429], [1.869, 9.175, 17.803], [9.332, 8.119, 22.318], [6.401, 4.592, 19.902], [7.918, 9.869, 21.832], [7.599, 6.472, 19.602], [5.202, 6.369, 22.017], [10.781, 4.621, 23.838], [6.551, 10.601, 14.626], [2.722, 8.12, 23.783], [6.553, 1.185, 19.938], [10.448, 6.371, 22.024], [2.62, 6.524, 19.763], [7.926, 9.946, 19.594], [3.871, 1.026, 20.169], [4.088, 4.618, 22.302], [6.657, 8.277, 19.363], [4.034, 8.171, 16.22], [2.675, 2.87, 21.819], [3.87, 8.082, 20.256], [2.722, 4.614, 23.776], [5.401, 7.964, 17.633], [4.09, 1.118, 22.302], [9.336, 4.619, 22.317], [10.782, 1.119, 23.836], [10.451, 2.871, 22.024], [1.427, 9.865, 23.409], [0.848, 3.333, 18.996], [9.339, 1.118, 22.314], [2.722, 1.115, 23.773], [9.069, 8.162, 20.143], [10.579, 8.05, 18.42], [2.672, 6.374, 21.823], [10.779, 8.116, 23.841], [7.924, 2.873, 21.83], [2.001, 9.974, 14.996], [2.182, 8.447, 15.911], [3.918, 4.271, 16.451], [8.724, 1.45, 15.959], [7.695, 10.072, 15.852], [8.71, 6.855, 15.34], [10.766, 0.884, 14.377], [7.008, 10.618, 17.746], [6.918, 4.18, 11.492], [6.595, 3.321, 15.08], [3.018, 2.55, 16.292], [7.79, 3.054, 16.364], [3.933, 6.448, 18.254], [4.36, 1.269, 16.378], [1.013, 6.028, 18.649], [4.605, 1.134, 13.691], [9.212, 5.088, 12.327], [9.056, 4.496, 16.372], [9.181, 9.42, 14.98], [2.652, 2.534, 14.539], [6.369, 6.082, 17.878], [4.75, 5.059, 14.151]]}, "run_times": ["melt and quench of 2 cells with the learned potential PET-MAD, 64 runs (166 atoms): 3,141 to 6,192 s each on 4 vCPUs (AMD EPYC).", "r²SCAN relaxation, 128 runs (166 atoms): 117 to 1,399 s each on 16 vCPUs (AMD EPYC, Intel Xeon).", "HSE06 single point, 4 runs (166 atoms): 472 to 750 s each on 16 vCPUs (AMD EPYC, Intel Xeon)."]}